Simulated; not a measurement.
{"formula": "MgFe6P4", "space_group": "P-6m2", "property": "orbital make-up of the electronic states", "method": {"name": "r²SCAN, with Löwdin's projections of the states", "program": "our DFT code", "known_error": "In our tests on 61 crystals, our DFT code and VASP agreed within 0.05 eV on a centre and 1 point on a share nine times in ten, but another choice of orbitals often changes a share by 10 to 60% of itself, and typically moves a centre by 0.1 eV, or by 0.3 for an early metal's d and 0.7 for a metal's p."}, "notes": ["Our DFT code projects the states on free atoms' orbitals, made orthogonal by Löwdin's method, and our own script averages over energy, so counts and shares are approximate.", "A shell's centre is the mean energy of the middle 80% of its filled states, over all its element's atoms, and its marks are the means around their 10% and 90% points. Its count includes its share of the bonds, so a formally empty shell has one too.", "Energies are from the Fermi level, and states are counted down to −12 eV, or −17 for P 3p. A shell may have gaps between its marks, so its centre is a mean and needn't be a level. Weight in a distant band can pull a mark far out, and the centre too.", "Densities of states are of both spins, and are converged to about 5%, except beside narrow peaks and in dips. Those at the Fermi level are averaged over about 0.1 eV, so beside a steep edge they take in its tail.", "The rest of the states lies in shells that aren't named, such as most elements' outer s, or in no orbital, as between the atoms. Most metals' empty p shells aren't projected on, so their neighbours' counts and shares take in part of that weight.", "The remaining notes are on the crystal's structure and ground state.", "r²SCAN puts the magnetic metals Cr, Fe and Co too low in energy beside many of their compounds, so one that has been made can seem unstable, most of all where that element is among its competing phases.", "r²SCAN can give a metal moments that are too large, or that the real one lacks, and can choose the wrong order."], "caution": "The crystal's structure or ground state is in some doubt; see the notes after the results.", "structure": {"cell": {"a": 6.785, "c": 3.313}, "sites": [["Mg", "1a", 0, 0, 0], ["Fe", "3j", 0.5368, 0.4632, 0], ["Fe", "3k", 0.1987, 0.8013, 0.5], ["P", "1c", "1/3", "2/3", 0], ["P", "3k", 0.8213, 0.1787, 0.5]], "relaxed_in": "r²SCAN", "starting_structure": "a calculated one, made by putting other elements into a structure from the Materials Project or the Crystallography Open Database and relaxing it with the learned potential PET-OMat"}, "values": {"filled_shells": {"Fe 3d": {"electrons_per_atom": 6.9, "centre_eV": -2.74, "lower_mark_eV": -5.4, "upper_mark_eV": -0.8}, "P 3p": {"electrons_per_atom": 3.9, "centre_eV": -5.23, "lower_mark_eV": -7.5, "upper_mark_eV": -2.1}}, "states_at_the_fermi_level_per_eV_per_atom": 0.44, "mean_states_per_eV_per_atom_in_ranges_from_the_fermi_level": {"−1.5 to 0 eV": 0.72, "−0.3 to 0 eV": 0.52, "0 to 0.3 eV": 0.54, "0 to 1.5 eV": 0.73}, "shares_at_the_fermi_level_percent": {"Fe 3d": 86, "P 3p": 7, "the rest": 7}, "states_at_the_fermi_level_per_eV_per_atom_of_its_element": {"Fe 3d": 0.7, "P 3p": 0.089}}, "ground_state": {"method": "r²SCAN", "program": "our DFT code", "energy_above_hull_meV_per_atom": 41, "magnetic_order": "ferrimagnetic", "kind_of_order_is_decided_in_this_method": false}, "notes_on_the_results": {"notes": ["Within 1.5 eV of the Fermi level the density of states, per eV and atom and averaged over about 0.1 eV, is highest (1.04) at −1.20 eV. Within 1.5 eV of the Fermi level it is lowest (0.44) at the Fermi level.", "The remaining notes are on the crystal's structure and ground state.", "The magnetic order is undecided, since the lowest states are too close to rank with confidence.", "A non-collinear magnetic order, of which none was calculated, is likely to be lower.", "In its magnetic order, a distortion strains the crystal by up to 1.1% and shifts atoms by up to 0.09 Å, which is averaged out in the structure that is given."]}, "run_times": {"this_property": ["Our DFT code, r²SCAN single point with density of states (11 atoms, 396 k-points, 2,420-point k-mesh for the density of states, spin-polarised): 2.4 min on 16 vCPUs (AMD EPYC)."]}}